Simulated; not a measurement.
{"formula": "PtAlSe4", "space_group": "P2/m", "property": "optical response and colour of a metal", "method": {"name": "r²SCAN+rVV10", "program": "dft", "known_error": "In our tests on 21 metals, its reflectance near 633 nm missed the measured one by 4 percentage points in the median, but by 19 to 28 in copper, TiN and AuAl₂, and in an earlier test by 38 in VN."}, "notes": ["The spectrum is that of independent particles, without local fields or spin–orbit coupling. The free electrons' damping isn't calculated, but taken as 0.1 eV. The transitions between bands are smeared by 0.1 eV, and their lifetimes, which would smooth peaks and dips, are left out.", "A reflectance is a flat surface's at normal incidence, and the colour is that of its mirror reflection in daylight. They and ε are means over polarisations. The film is free-standing and has that mean ε, and the sunlight is AM1.5G. The sphere is far smaller than the wavelength, and a value for a range is a mean over photon energy.", "The lowest plasmon is taken as the first energy at which ε₁ rises through zero with an ε₂ under 2, or under 5 if that zero is sharp. The strongest peak of energy loss can lie far higher. Over 8 eV ε₁ often grazes zero, so the plasmon can be many eV wide, and another zero could have counted. Its energy hasn't been tested against measurement."], "caution": "Some of these results are doubtful; see the notes after them.", "structure": {"cell": {"a": 6.226, "b": 3.811, "c": 6.443, "beta": 121.41}, "sites": [["Pt", "1a", 0, 0, 0], ["Al", "1e", 0.5, 0.5, 0], ["Se", "2m", 0.4686, 0, 0.2465], ["Se", "2n", 0.0272, 0.5, 0.7599]], "relaxed_in": "r²SCAN+rVV10", "starting_structure": "a calculated one from the Alexandria database"}, "values": {"unscreened_plasma_energy_of_free_electrons_eV": 3.34, "least_unscreened_plasma_energy_over_polarisations_eV": 0.98, "polarisation_of_plasmon_and_onset": "in the direction in which the crystal conducts best", "lowest_plasmon_eV": 20.06, "interband_onset_eV": 0.3, "reflectance_percent": {"450 nm": 41, "550 nm": 41, "633 nm": 40, "650 nm": 40}, "permittivity_at_633_nm": {"ε1": 7.5, "ε2": 7.9}, "interband_ε2": {"0.5 eV": 4.9, "0.75 eV": 5.6, "1 eV": 5.5, "1.25 eV": 9.0, "1.5 eV": 9.0, "2 eV": 7.9, "3 eV": 9.4, "5 eV": 5.1}, "colour_CIELAB": {"L*": 70, "a*": -1, "b*": 0, "C*": 1}, "sunlight_absorbed_by_an_opaque_piece_percent": 58, "daylight_through_a_10_nm_film_percent": 40, "width_of_hyperbolic_range_eV": 0.7, "absorption_of_a_small_sphere_in_water_um2_per_um3": {"400 to 700 nm": 15, "700 to 1350 nm": 4.8}, "mean_interband_ε2_from_800_to_2500_nm": 7.0}, "ground_state": {"method": "r²SCAN+rVV10", "program": "dft", "energy_above_hull_meV_per_atom": 63, "magnetic_order": "none"}, "notes_on_the_results": {"notes": ["The free electrons' plasma energy is 3.34 eV (5.6 along c, 1.1 perpendicular to the bc plane and 1.0 along b). The plasmon is given for light polarised in the direction in which the crystal conducts best. That polarisation's ε₁ first rises through zero at 3.88 eV, but with an ε₂ of 3.5 that is too damped to count as a plasmon. With such a loss a zero counts only if its width is under a fifth of its energy, and this one's width is 1.11 eV. The lowest zero that is sharp, or has little loss, is the plasmon at 20.06 eV.", "Up to 8 eV, the mean ε₂ of the transitions between bands has local peaks of 9.4 at 1.4 eV, 11 at 2.7 eV and 8.6 at 6.4 eV. For light polarised in the direction in which the crystal conducts best, the ε₂ of the transitions between bands first reaches 1 at 0.30 eV. A clear window, in which it stays under 1 just above the plasmon, is looked for only where the plasmon lies under 5 eV.", "At 633 nm, by axis, ε is −3.3 + 11i at 6° from c, 13 + 4.4i nearly perpendicular to the bc plane and 13 + 8.3i along b. Depending on the polarisation, the reflectance runs from 33 to 50%, a contrast of 17 points.", "Between 0.5 and 5 eV, a small sphere of it in water absorbs with its most prominent peak at 3.80 eV, where its cross-section for each volume is 40 μm² per μm³ and ε is −0.81 + 4.0i for the polarisation that absorbs most. The sphere's plasmon needs ε₁ near −3.5 and a small ε₂.", "From 0.3 eV, the lowest energy that is looked at, to 1.00 eV the crystal is hyperbolic: ε₁ is negative for one polarisation and positive for another, and in both larger in size than ε₂. The loss matters least at 0.47 eV, where ε is −114 + 33i along c and 13 + 2.4i along b. Its upper end is set by the negative ε₁, and just beyond it ε is −11 + 12i along c.", "Local fields would change ε most for light polarised perpendicular to its layers. Its free electrons move almost only along one direction. Such a metal often opens a gap by a Peierls distortion, which needs a larger cell or less symmetry than the relaxation allows."]}, "run_times": {"this_property": ["r²SCAN+rVV10 single point with independent-particle optics (6 atoms, 448 k-points, 112-point k-mesh for the optics, 86 bands, k·p interpolation between the k-points): 57 s on 4 vCPUs (AMD EPYC)."]}}